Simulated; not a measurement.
{"formula": "MnTiO3", "space_group": "R-3", "property": "refractive index and optical absorption", "method": {"name": "r²SCAN+U by independent particles, moved to HSE06's gap, without excitons, local fields, phonons or spin–orbit coupling", "program": "dft", "known_error": "We have no test on magnets, and in our tests on 54 other crystals with direct gaps over 1.2 eV, it missed the refractive index measured below the gap by 3% on average."}, "notes": ["In a magnet one shift for all transitions is crude, and those within an ion's own shell, which colour many such crystals, are missing.", "The onsets share the error of HSE06's gap. In our tests on 44 magnetic insulators of 3d metals, HSE06 missed the measured gap, mostly an edge of absorption, by 0.7 eV on average, and was usually too wide.", "Coordinates of k are in the reciprocal axes of the conventional cell.", "The remaining notes are on the crystal's structure and ground state.", "In our tests on oxides of divalent Mn or Ni, the gap in r²SCAN with a U was mostly too narrow, by up to 1.8 eV.", "r²SCAN+U can choose the wrong magnetic order, or give one to a crystal that really has none."], "structure": {"cell": {"a": 5.143, "c": 14.29}, "sites": [["Mn", "6c", 0, 0, 0.1408], ["Ti", "6c", 0, 0, 0.3525], ["O", "18f", 0.015, 0.3775, 0.9227]], "relaxed_in": "r²SCAN+U (U = 1.7 eV on Mn and 1.4 eV on Ti)", "starting_structure": "a measured one from the Crystallography Open Database"}, "values": {"refractive_index_at_long_wavelengths": 2.25, "electronic_permittivity": 5.05, "refractive_index_at_589_nm": 2.35, "refractive_index_at_589_nm_by_polarisation": {"across c": 2.39, "along c": 2.27}, "birefringence_at_long_wavelengths": 0.115, "birefringence_at_589_nm": 0.125, "abbe_number": 15, "onset_of_direct_absorption_at_1_per_μm_eV": 3.64, "onset_above_band_gap_eV": 0.06, "onset_of_direct_absorption_at_10_per_μm_eV": 3.67, "direct_absorption_at_589_nm_per_μm": 0, "efficiency_of_an_ideal_solar_cell_0.5_μm_thick_by_direct_absorption_percent": 0.7}, "measured": ["The measured refractive index is 2.48, for light of 589 nm polarised in the basal plane (quoted by Fleischer et al., U.S. Geological Survey Bulletin 1627, 1984).", "An index that is measured with visible or near-infrared light lies above its long-wavelength limit, and the more so the nearer the light is to the gap.", "Measured: refractive index 2.481 (pyrophanite, single crystal, at 589 nm, in the basal plane, natural mineral).", "Measured: refractive index 2.481 (pyrophanite, single crystal, at 589 nm, in the basal plane, relative to air).", "Measured: refractive index 2.21 (pyrophanite, single crystal, at 589 nm, along c, relative to air).", "Measured: refractive index 2.21 (pyrophanite, at 589 nm, along c).", "Measured: refractive index 2.48 (pyrophanite, at 589 nm, in the basal plane).", "Measured: refractive index 2.21 (at 589 nm, along c).", "Measured: size of the birefringence 0.27 (pyrophanite, at 589 nm)."], "ground_state": {"method": "r²SCAN+U", "program": "dft", "energy_above_hull_meV_per_atom": 0, "magnetic_order": "antiferromagnetic"}, "notes_on_the_results": {"notes": ["Every transition is moved up by 0.94 eV, which makes the least direct gap 3.64 eV, as in HSE06. The band gap in HSE06 is 3.58 eV, and without phonons nothing is absorbed between the two.", "The transition across r²SCAN+U's least direct gap, at a point near k = (0.08, 0.4, 0.08), is weak: its Kane energy 2|p|²/m is 0.12 eV, as a mean over polarisations (0.11 across c and 0.14 along c). No transition at that point up to 3.0 eV higher has a mean Kane energy of 1 eV. But absorption is strong just above that gap, so the transition across the least direct gap doesn't describe the edge.", "Up to 11 eV, the mean ε₂, smoothed, has peaks of 5.0 at 4.3 eV, 5.1 at 6.6 eV, 5.3 at 7.1 eV and 7.0 at 8.7 eV."]}, "run_times": {"this_property": ["HSE06 single point with band energies (10 atoms, 4×4×4 k-mesh, bands at 3 k-points, spin-polarised): 48 s on 16 vCPUs (Intel Xeon).", "r²SCAN+U single point with independent-particle optics, 2 runs (10 atoms, 7×7×7 k-mesh, spin-polarised): 37 s (1 k-point for the optics, 36 empty bands) and 17 min (47 empty bands) on 4 vCPUs (AMD EPYC).", "Together these used 83 vCPU-minutes."]}}